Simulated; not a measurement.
{"formula": "Y4IrSe3", "space_group": "Cmmm", "property": "magnetic moments under pressure", "method": {"name": "r²SCAN, from cells of slightly less and more volume with the shape and atoms relaxed, at 0 K", "program": "dft", "known_error": "In our tests of r²SCAN on three strongly magnetic metals, the net moment's fall with pressure was within 12% of the measured one in two of them, but three times too small in YFe₂, and in 29 crystals whose d ln m/d ln V was 1 or more, another meta-GGA found no magnetic order in half, and typically differed by a factor of two in the rest."}, "notes": ["The values leave out spin–orbit coupling."], "caution": "The crystal's structure or ground state is in some doubt; see the notes after the results.", "values": {"log_moment_slope_with_log_volume": 3.68, "hydrostatic_bulk_modulus_GPa": 70.7}, "structure": {"cell": {"a": 8.407, "b": 11.674, "c": 4.014}, "sites": [["Y", "4g", 0.2716, 0, 0], ["Y", "4j", 0, 0.2655, 0.5], ["Ir", "2c", 0.5, 0, 0.5], ["Se", "2d", 0, 0, 0.5], ["Se", "4e", 0.25, 0.25, 0]], "relaxed_in": "r²SCAN", "starting_structure": "a calculated one from the Alexandria database"}, "ground_state": {"method": "r²SCAN", "program": "dft", "energy_above_hull_meV_per_atom": 27, "magnetic_order": "antiferromagnetic"}, "notes_on_the_results": {"notes": ["With 2% less and more volume (steps of 0.02 in ln V), and the shape and atoms relaxed, in the same magnetic order, the pressure changes by +1.46 and −1.36 GPa, which is a bulk modulus of 70.7 GPa. Each 1% of volume changes a by 0.35%, b by 0.36% and c by 0.29%.", "The integral of the spin density's size, which is 0.20 μB per atom, changes by −8.68% when squeezed and by +6.06% when stretched, so d ln m/d ln V is 3.68.", "The remaining notes are on the crystal's structure and ground state.", "Only some starts reach its moments, and DFT often gives such a metal moments that the real one lacks, so this one's may not be real.", "Spin–orbit coupling takes the ground state's density of states at the Fermi level from 0.38 to 0.54 per eV per atom. So large a change may come from a sharp peak, and is then unreliable."]}, "run_times": {"this_property": ["r²SCAN relaxation in a fixed cell, 8 runs (16 atoms, 216 k-points, spin-polarised): from 36 s (2 steps) to 66 s (3 steps) on 16 vCPUs (Intel Xeon), summing to 6.8 min."]}}